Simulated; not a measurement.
{"material": "amorphous SiO₂/largely crystalline HfO₂ with an oxide layer of 75% Nd and 25% Sm", "family": "dipole layers between amorphous silica and largely crystalline hafnia", "design": {"dopant": "Sm", "codopant": "Nd", "share": 75}, "added_cations_1e14_per_cm2": {"Nd": 5.44, "Sm": 1.81}, "method": "Learned potentials made this structure. NEP89 quenched the two films, and PET-MAD relaxed them, and then, with every mass set to 25 u, melted the middle of the stack at 5000 K, held it at 3200 K for 4.5 ps, cooled it to 1400 K in 9 ps and then to 100 K, and relaxed it. r²SCAN in our DFT code at 500 eV (PAW, Γ point, dipole correction) then relaxed it for up to 12 steps, towards 0.12 eV/Å. Atoms tagged 0 stayed where the potentials put them, and those tagged 2 moved as one body. The undoped stacks' and crystalline oxides' values were calculated beforehand in our DFT code, with the same PAW files. A threshold shift is the vacuum step of a blank, which is the same stack with a layer of HfO₂, less this stack's. The learned potential is poor for open 4f shells, so it melted La in place of Nd, and only the DFT relaxation tells the two apart. There Nd is trivalent, with its 4f electrons held in the core, so their levels are left out of the gap. The learned potential is poor for open 4f shells, so it melted Y in place of Sm, and only the DFT relaxation tells the two apart. There Sm is trivalent, with its 4f electrons held in the core, so their levels are left out of the gap.", "check_against_measurements": "This method missed its check: for six elements, differences between mean shifts were 0.32 V off, where 0.25 was allowed and predicting no change gives 0.44. That supports a large change's direction, and not its size. The other quantities are unchecked. No measured shift was compared for Nd. No measured shift was compared for Sm.", "limits": "There is no silicon channel, gate metal or fixed charge, and the layer was put at the interface by hand. The potentials have no explicit long-range electrostatics. PET-MAD's energies favour large dipoles more than r²SCAN's do, so it probably exaggerates differences between layers. The slab's free faces can set its gap. The melt's height is fixed by an assumed volume for each oxide, which the added thickness mostly repeats.", "note": "This is one small glass. Its step scatters from glass to glass by 0.6 to 1.2 V, depending on the layer, so only the mean of many is a prediction. A state's shares are as our DFT code divides it among the atoms, and another division would give other shares.", "caution": "Some of these results are doubtful; see the notes after them.", "zero_of_the_shifts": "The blank only adds HfO₂ to HfO₂, which should shift nothing, yet its vacuum step lies 0.26 ± 0.05 V from that of the stack with no layer, for an unknown cause. So the zero of these shifts is unsure by about that much, and those from the blank were mostly more negative than the measured ones.", "threshold_shift_of_all_cells_V": {"mean": -0.48, "standard_error": 0.07, "cells": 128, "mean_from_the_stack_with_no_layer": -0.215}, "r2SCAN": {"vacuum_step_hafnia_less_silica_eV": -1.463, "slab_gap_eV": 4.182, "highest_filled_state_shares": {"Si": 0.01, "O": 0.94, "Hf": 0.02, "Nd": 0.03, "Sm": 0.0}, "lowest_empty_state_shares": {"Si": 0.0, "O": 0.45, "Hf": 0.49, "Nd": 0.04, "Sm": 0.01}, "threshold_shift_V": -0.332, "largest_force_left_eV_per_angstrom": 0.821, "dopants": {"Nd": {"effective_coordination_number": 4.64, "oxygen_bond_angstrom": 2.354, "share_of_its_oxygens_on_Si": 0.5, "share_of_its_oxygens_on_Hf": 0.45}, "Sm": {"effective_coordination_number": 6.2, "oxygen_bond_angstrom": 2.338, "share_of_its_oxygens_on_Si": 0.07, "share_of_its_oxygens_on_Hf": 0.86}}, "Si_O_Si_bridges": 44, "oxygens_on_one_Si": 8, "O_O_bonds": 0}, "structure_from_the_learned_potentials": {"cell_angstrom": [10.5, 10.5, 29.0], "elements": "Si O O Si O O Si O O O O O O O O O O O Si Si O Si O O O O Si Si O O Si O O Si Si O Si O Si Si O O O O Si Si O O O O O O O Si Si O O O Si Si Si O O Si O O O Si O O O Si O O O O Hf O O O O Hf O O O O Hf O O O O O O Hf O Hf O O Hf O O O O Hf Hf Hf Hf Hf O Hf Hf Hf Hf O Hf Hf Hf O Hf O O O O Hf O Hf O O O O O O O O O O Hf O O Hf O Hf O O Nd O Nd O Nd Sm O Nd O O O O Nd Nd O O O Sm O O", "tags": "00100110100011011001000010011011101100100111100001101101110010010111010111121121111211222212122221221222112121112122112211122111221212221122211211111111111111111111", "positions_angstrom": [[9.808, 4.388, 5.843], [6.827, 3.411, 7.637], [9.581, 6.66, 11.876], [0.954, 9.727, 6.29], [6.502, 7.398, 5.294], [4.922, 6.698, 9.701], [2.975, 4.485, 9.008], [2.878, 5.903, 8.199], [8.681, 7.59, 9.608], [0.759, 0.532, 5.304], [5.803, 4.938, 5.846], [9.678, 7.114, 7.298], [9.076, 4.087, 16.19], [4.508, 0.679, 11.329], [9.866, 4.404, 7.457], [3.063, 8.343, 9.088], [9.25, 1.841, 11.8], [4.779, 7.23, 7.131], [6.358, 0.833, 6.278], [8.697, 0.452, 11.072], [8.28, 4.0, 5.448], [10.03, 7.358, 5.735], [0.396, 3.266, 5.35], [7.738, 0.859, 7.177], [6.33, 4.418, 9.973], [0.888, 8.255, 5.609], [6.811, 3.658, 6.04], [10.027, 7.041, 10.41], [2.454, 9.79, 11.16], [4.859, 0.7, 6.994], [0.039, 4.374, 8.931], [3.195, 7.236, 11.533], [5.83, 2.82, 12.011], [3.263, 0.778, 7.429], [5.816, 3.366, 8.867], [3.328, 4.796, 10.581], [3.914, 7.117, 8.474], [10.159, 9.804, 7.312], [5.867, 1.466, 11.087], [6.037, 6.415, 6.489], [4.265, 3.652, 8.455], [10.43, 3.88, 12.809], [5.954, 1.9, 9.531], [1.553, 3.757, 8.838], [4.239, 6.066, 11.041], [0.844, 1.93, 6.155], [7.196, 6.24, 7.648], [6.655, 10.052, 5.297], [10.175, 5.834, 5.168], [2.043, 1.746, 11.38], [0.175, 5.86, 9.518], [2.39, 1.992, 6.718], [0.777, 8.086, 10.454], [3.036, 0.758, 10.647], [7.415, 8.677, 5.691], [9.41, 9.865, 12.02], [9.669, 3.61, 10.063], [3.162, 0.881, 9.039], [9.21, 0.554, 7.824], [8.287, 7.394, 8.066], [9.376, 3.486, 11.666], [6.299, 2.237, 5.433], [8.869, 8.301, 5.047], [2.359, 8.294, 10.569], [10.222, 1.77, 7.355], [7.963, 4.264, 12.003], [7.098, 0.472, 11.38], [7.599, 4.21, 15.438], [7.6, 8.695, 7.334], [9.03, 0.448, 9.461], [2.43, 9.941, 6.958], [6.414, 4.285, 11.583], [4.475, 8.377, 18.114], [9.868, 8.103, 19.824], [6.121, 5.539, 20.29], [6.252, 9.109, 23.942], [1.708, 1.213, 16.257], [6.252, 0.727, 20.078], [2.754, 9.112, 23.944], [9.805, 0.258, 20.293], [3.498, 7.279, 15.185], [9.803, 9.424, 18.172], [0.213, 1.548, 15.041], [4.498, 6.706, 21.939], [7.513, 3.203, 18.883], [8.408, 0.544, 18.061], [4.496, 2.709, 23.516], [9.75, 6.67, 23.9], [1.0, 9.431, 22.13], [2.75, 3.857, 23.953], [9.976, 2.741, 19.582], [6.248, 1.416, 23.886], [4.704, 3.141, 18.486], [2.75, 0.046, 22.41], [0.992, 1.461, 21.931], [6.252, 0.047, 22.413], [4.496, 1.456, 21.93], [2.761, 0.248, 20.255], [9.751, 0.05, 22.416], [9.752, 9.114, 23.948], [9.721, 5.632, 20.269], [4.501, 9.429, 22.124], [8.001, 1.46, 21.934], [4.502, 7.963, 23.52], [6.187, 4.628, 18.478], [8.223, 1.57, 19.758], [0.998, 2.708, 23.52], [2.784, 9.452, 18.429], [6.245, 3.857, 23.943], [2.794, 4.347, 18.569], [8.023, 7.146, 19.807], [0.98, 1.517, 19.886], [8.003, 7.963, 23.521], [7.812, 5.856, 18.268], [6.248, 5.297, 22.419], [2.749, 5.298, 22.426], [4.501, 7.056, 19.815], [1.008, 8.911, 13.961], [1.001, 7.965, 23.525], [9.748, 1.418, 23.891], [6.24, 4.491, 16.414], [1.024, 0.416, 18.2], [6.226, 8.132, 20.055], [9.75, 5.3, 22.427], [8.004, 6.709, 21.938], [1.007, 6.875, 19.753], [1.076, 5.413, 18.29], [0.472, 6.437, 15.222], [8.001, 4.183, 22.133], [8.004, 9.432, 22.128], [2.756, 5.525, 20.288], [2.75, 6.67, 23.897], [4.36, 5.693, 18.226], [2.746, 1.415, 23.881], [0.999, 4.184, 22.138], [6.253, 6.667, 23.891], [1.726, 8.04, 15.556], [2.72, 8.07, 20.002], [4.496, 4.18, 22.128], [7.998, 2.711, 23.52], [9.748, 3.86, 23.953], [4.318, 1.625, 19.803], [2.573, 2.814, 19.89], [0.996, 6.711, 21.943], [5.742, 7.095, 15.359], [4.17, 0.564, 18.148], [0.589, 4.192, 14.913], [1.167, 8.16, 17.948], [0.86, 0.478, 12.867], [9.526, 4.466, 18.364], [7.236, 2.691, 14.939], [5.087, 2.114, 16.048], [6.229, 0.231, 16.309], [1.9, 3.095, 17.133], [7.604, 5.597, 14.585], [5.41, 5.529, 12.089], [9.274, 7.564, 13.865], [8.233, 0.292, 15.344], [8.009, 8.465, 18.179], [7.288, 8.549, 14.696], [3.118, 1.757, 15.026], [6.238, 9.736, 18.308], [9.853, 9.376, 16.207], [2.488, 9.808, 16.377]]}, "structure_after_r2SCAN": {"cell_angstrom": [10.5, 10.5, 29.0], "elements": "Si O O Si O O Si O O O O O O O O O O O Si Si O Si O O O O Si Si O O Si O O Si Si O Si O Si Si O O O O Si Si O O O O O O O Si Si O O O Si Si Si O O Si O O O Si O O O Si O O O O Hf O O O O Hf O O O O Hf O O O O O O Hf O Hf O O Hf O O O O Hf Hf Hf Hf Hf O Hf Hf Hf Hf O Hf Hf Hf O Hf O O O O Hf O Hf O O O O O O O O O O Hf O O Hf O Hf O O Nd O Nd O Nd Sm O Nd O O O O Nd Nd O O O Sm O O", "tags": "00100110100011011001000010011011101100100111100001101101110010010111010111121121111211222212122221221222112121112122112211122111221212221122211211111111111111111111", "positions_angstrom": [[9.808, 4.388, 5.843], [6.827, 3.411, 7.637], [9.692, 6.792, 11.935], [0.954, 9.727, 6.29], [6.502, 7.398, 5.294], [4.908, 6.694, 9.705], [2.965, 4.48, 9.0], [2.878, 5.903, 8.199], [8.667, 7.561, 9.614], [0.759, 0.532, 5.304], [5.803, 4.938, 5.846], [9.678, 7.114, 7.298], [9.181, 4.687, 15.464], [4.485, 0.665, 11.313], [9.866, 4.404, 7.457], [3.088, 8.365, 9.066], [9.144, 1.91, 11.819], [4.779, 7.23, 7.131], [6.358, 0.833, 6.278], [8.649, 0.509, 11.043], [8.28, 4.0, 5.448], [10.03, 7.358, 5.735], [0.396, 3.266, 5.35], [7.738, 0.859, 7.177], [6.287, 4.437, 9.948], [0.888, 8.255, 5.609], [6.811, 3.658, 6.04], [10.025, 7.041, 10.425], [2.377, 9.827, 11.093], [4.859, 0.7, 6.994], [0.022, 4.328, 8.916], [3.129, 7.249, 11.491], [5.794, 2.842, 11.962], [3.263, 0.778, 7.429], [5.81, 3.37, 8.854], [3.293, 4.797, 10.575], [3.914, 7.117, 8.474], [10.159, 9.804, 7.312], [5.816, 1.484, 11.054], [6.037, 6.415, 6.489], [4.265, 3.652, 8.455], [10.559, 4.029, 12.342], [5.96, 1.896, 9.506], [1.546, 3.746, 8.83], [4.192, 6.078, 11.031], [0.844, 1.93, 6.155], [7.196, 6.24, 7.648], [6.655, 10.052, 5.297], [10.175, 5.834, 5.168], [2.072, 1.807, 11.356], [0.096, 5.762, 9.616], [2.39, 1.992, 6.718], [0.763, 8.082, 10.283], [3.009, 0.763, 10.629], [7.415, 8.677, 5.691], [9.358, 9.98, 12.046], [9.556, 3.448, 9.875], [3.168, 0.905, 9.03], [9.21, 0.554, 7.824], [8.287, 7.394, 8.066], [9.334, 3.538, 11.478], [6.299, 2.237, 5.433], [8.869, 8.301, 5.047], [2.319, 8.325, 10.516], [10.222, 1.77, 7.355], [7.963, 4.345, 11.857], [7.061, 0.515, 11.427], [7.677, 4.874, 14.839], [7.6, 8.695, 7.334], [8.999, 0.459, 9.46], [2.43, 9.941, 6.958], [6.386, 4.322, 11.553], [4.44, 9.196, 17.497], [9.878, 8.99, 19.11], [6.216, 6.378, 19.7], [6.295, 10.006, 23.335], [1.814, 2.066, 15.94], [6.244, 1.55, 19.487], [2.797, 10.008, 23.336], [9.882, 1.164, 19.736], [3.588, 7.732, 14.802], [9.747, 10.209, 17.366], [0.437, 2.236, 14.622], [4.542, 7.603, 21.332], [7.499, 3.909, 18.228], [8.42, 1.273, 17.53], [4.54, 3.605, 22.908], [9.793, 7.567, 23.293], [1.044, 10.328, 21.523], [2.794, 4.754, 23.346], [9.91, 3.615, 19.145], [6.291, 2.312, 23.279], [4.707, 3.96, 17.878], [2.794, 0.943, 21.803], [1.036, 2.357, 21.323], [6.296, 0.943, 21.806], [4.54, 2.352, 21.323], [2.79, 1.094, 19.631], [9.795, 0.947, 21.809], [9.795, 10.01, 23.341], [9.778, 6.526, 19.647], [4.545, 10.326, 21.517], [8.044, 2.356, 21.327], [4.545, 8.859, 22.913], [6.284, 5.402, 17.945], [8.265, 2.365, 19.2], [1.041, 3.605, 22.913], [2.763, 10.283, 17.826], [6.288, 4.754, 23.336], [2.859, 5.172, 18.13], [8.078, 7.934, 19.153], [0.997, 2.463, 19.211], [8.046, 8.859, 22.914], [7.883, 6.607, 17.62], [6.292, 6.194, 21.812], [2.792, 6.194, 21.819], [4.538, 7.903, 19.194], [1.076, 9.127, 13.546], [1.044, 8.861, 22.918], [9.792, 2.315, 23.284], [6.339, 5.184, 15.879], [0.973, 1.115, 17.652], [6.278, 8.933, 19.404], [9.794, 6.197, 21.82], [8.047, 7.605, 21.331], [1.006, 7.772, 19.166], [1.248, 6.335, 17.758], [0.557, 6.915, 14.982], [8.044, 5.079, 21.526], [8.048, 10.328, 21.521], [2.866, 6.399, 19.716], [2.794, 7.566, 23.289], [4.465, 6.502, 17.645], [2.79, 2.312, 23.274], [1.043, 5.081, 21.531], [6.297, 7.564, 23.284], [1.848, 8.481, 15.187], [2.73, 8.93, 19.39], [4.539, 5.076, 21.521], [8.042, 3.608, 22.913], [9.791, 4.756, 23.345], [4.324, 2.441, 19.207], [2.702, 3.693, 19.506], [1.04, 7.608, 21.335], [5.812, 7.597, 15.051], [4.03, 1.478, 17.451], [0.834, 4.694, 14.263], [1.2, 8.966, 17.255], [0.781, 0.705, 12.835], [9.754, 5.207, 17.637], [7.172, 3.422, 14.312], [5.185, 3.051, 15.593], [6.153, 1.051, 15.607], [1.362, 3.725, 17.291], [7.622, 6.304, 14.077], [5.351, 5.522, 12.077], [9.293, 8.072, 13.715], [7.936, 0.843, 14.369], [8.011, 9.153, 17.448], [7.192, 9.154, 14.266], [2.977, 3.488, 14.998], [6.277, 10.56, 17.636], [9.651, 10.146, 15.395], [2.438, 10.649, 15.661]]}, "notes_on_the_results": {"known_limit": "Where our DFT code holds a lanthanide's 4f shell in the core, it uses pslibrary's PAW files with an added f projector. That projector was set by agreement with VASP, so a repeat in VASP isn't wholly independent. "}, "run_times": ["melt and quench of 2 cells with the learned potential PET-MAD, 64 runs (164 atoms): 2,916 to 4,838 s each on 4 vCPUs (AMD EPYC, Intel Xeon).", "r²SCAN relaxation in our DFT code, 128 runs (164 atoms): 154 to 1,115 s each on 16 vCPUs (AMD EPYC, Intel Xeon).", "HSE06 single point in our DFT code, 4 runs (164 atoms): 474 to 1,267 s each on 16 vCPUs (AMD EPYC, Intel Xeon)."]}